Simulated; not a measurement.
{"formula": "PdPt2Al2", "space_group": "P4/mbm", "property": "electric field gradients and quadrupole couplings", "method": {"name": "r²SCAN", "program": "our DFT code", "known_error": "These runs use's own PAW data, which differ from the ground state's."}, "notes": ["The gradients are for atoms at rest. Vzz is the tensor's principal value of largest size. A coupling is the size of eQVzz/h, for the isotope's tabulated quadrupole moment Q (Stone, IAEA, INDC(NDS)-0833, 2021).", "Spin–orbit coupling is left out, which can move the gradients at and beside Pt. In our tests it moved some heavy elements' by next to nothing, and Bi's in Bi₂Se₃ by over half.", "We haven't compared a gradient at Pt with measurement, so the known error doesn't cover it."], "caution": "Some of these results are doubtful; see the notes after them.", "structure": {"cell": {"a": 7.263, "c": 2.818}, "sites": [["Pd", "2a", 0, 0, 0], ["Pt", "4h", 0.1441, 0.6441, 0.5], ["Al", "4g", 0.3467, 0.8467, 0]], "relaxed_in": "r²SCAN", "starting_structure": "a calculated one from the Alexandria database"}, "values": {"sites": {"Pd": {"Vzz_1e21_V_per_m2": -5.14, "asymmetry": 0.0, "isotope": "105Pd", "quadrupole_coupling_size_MHz": 82.0, "highest_NQR_line_MHz": 24.6}, "Pt": {"Vzz_1e21_V_per_m2": -9.82, "asymmetry": 0.89, "Vzz_axis": "along c"}, "Al": {"Vzz_1e21_V_per_m2": -1.75, "asymmetry": 0.06, "isotope": "27Al", "quadrupole_coupling_size_MHz": 6.19, "highest_NQR_line_MHz": 1.86}}}, "ground_state": {"method": "r²SCAN", "program": "our DFT code", "energy_above_hull_meV_per_atom": 77, "magnetic_order": "none"}, "notes_on_the_results": {"notes": ["By Löwdin's projections in our DFT code, Pt's d orbitals hold 9.07 electrons, and dxy + dx²−y² − (dxz + dyz)/2 − dz² is +0.08, with z along the axis of Vzz. These counts move charge from anions to cations, so they compare only between sites with like neighbours, and to about 0.03 electron. A positive imbalance makes Vzz more positive, but uneven p orbitals, which aren't counted, often outweigh it.", "The gradient at Pd and Pt is what is left of large parts that cancel. In our repeats of gradients over 0.3 × 10²¹ V/m² that passed our other checks, our DFT code's and VASP's sizes differed by over a quarter at 3 of 36 sites of Pd.", "At Pd and Al, a coarser mesh of k-points may change the gradient by up to a quarter, or by 0.04 × 10²¹ V/m² where it is small.", "Where the asymmetry is near 1, Vzz's sign and axis say little."]}, "run_times": {"this_property": ["Our DFT code, r²SCAN single point with electric field gradients (10 atoms, 2,560 k-points): 3.3 min on 4 vCPUs (Intel Xeon).", "Our DFT code, r²SCAN single point with electric field gradients on a coarser k-mesh as a check (10 atoms, 1,274 k-points): 66 s on 4 vCPUs (Intel Xeon).", "Our DFT code, r²SCAN single point (10 atoms, 576 k-points): 21 s on 4 vCPUs (Intel Xeon).", "Together these used 19 vCPU-minutes."]}}